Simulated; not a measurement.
{"property": "segregation of a dopant, solute or vacancy to a planar fault", "host": "Ru", "host_structure": "fcc", "fault": "coherent twin boundary on (1 1 1)", "guest": "Cu on a site of Ru", "series": ["Guests on sites of Ru at the coherent twin boundary on (1 1 1) in fcc Ru"], "definition": "A segregation energy is that of the cell with the guest at a site, less that with it at the reference, 8.7 Å from the fault's middle. A negative one means that the fault binds the guest.", "method": "r²SCAN, with plane waves and PAW, in a fixed periodic cell of 192 sites, in which the faults lie 17 Å apart and the guest 9.3 Å from its images. The learned potential PET-MAD, which knows no charge, relaxed 15 starts, with the guest or its neighbours pushed off each site. r²SCAN relaxed every atom, from each ideal site, keeping each start's symmetry. The plane waves faded out smoothly about a cutoff of 450 eV, with Gaussian smearing of 0.2 eV, and energies are taken to zero width. It was relaxed on 4×4×1 k-points, and its energy is on 7×7×2. The DFT code's search for lower electronic states ran on each final structure, on the coarser mesh, and included magnetic ones. PBEsol and RPBE repeated the main sites as single points on r²SCAN's structures, at 360 and 360 eV. The structures were scaled by 0.996 for PBEsol and 1.012 for RPBE, which brings the pure host to that functional's own volume. There is no spin–orbit coupling, and no vibration or temperature. Neighbours are listed out to 3.27 Å, or to 1.22 times the nearest one's distance if that is more.", "known_errors": "No segregation energy has been checked directly. The changes that they imply in an intrinsic fault's energy missed their check against four measured alloys of Cu and Ag, with 5 to 10% of solute: all fell, as measured, but the median error was 75% (8 mJ/m²), and the three of Cu fell too far. Wider or longer cells, or denser k-meshes, moved the energies of ten substitutional solutes in nonmagnetic elemental metals by 0.005 eV (5%) on average, and at most by 0.02. Larger cells weren't tried in compounds. A search with three times the starts and no symmetry changed one of 13 cases drawn at random, none of them an interstitial, by over 0.01 eV. That was Ni in TiN, by 0.06, which can leave its site in several directions. A metal's expansion is an estimate, corrected by the finer mesh's stress and a guessed stiffness, and can differ by 0.05 Å from its relaxed structure's.", "doubts": ["Some of these results are doubtful; see the notes after them."], "segregation_energy_on_the_site_nearest_the_fault's_middle_eV": {"r2SCAN": 0.107, "PBEsol": 0.1, "RPBE": 0.116}, "agreement": "The methods agree on the sign. They span 0.016, or 15% of their mean size.", "lowest_site_near_the_fault": {"height_ang": -4.36, "segregation_energy_eV": {"r2SCAN": -0.083, "PBEsol": -0.084, "RPBE": -0.077}}, "sites": [{"height_ang": 0.0, "segregation_energy_eV": {"r2SCAN": 0.107, "PBEsol": 0.1, "RPBE": 0.116}, "r2SCAN": {"without_the_guest": {"stacking": "hexagonal", "neighbours_ang": "6 Ru at 2.638, 6 Ru at 2.677", "bader_charge_e": 0.01}, "neighbours_ang": "6 Ru at 2.665, 6 Ru at 2.688", "move_off_the_site_ang": 0.0, "bader_charge_e": 0.07, "segregation_on_the_coarser_mesh_eV": 0.138}}, {"height_ang": -2.14, "segregation_energy_eV": {"r2SCAN": 0.107, "PBEsol": 0.103, "RPBE": 0.106}, "r2SCAN": {"without_the_guest": {"stacking": "cubic", "neighbours_ang": "3 Ru at 2.638, 6 Ru at 2.677, 3 Ru at 2.709", "bader_charge_e": 0.0}, "neighbours_ang": "3 Ru at 2.666, 3 Ru at 2.682, 6 Ru at 2.704", "move_off_the_site_ang": 0.05, "bader_charge_e": 0.06, "segregation_on_the_coarser_mesh_eV": 0.117}}, {"height_ang": -4.36, "segregation_energy_eV": {"r2SCAN": -0.083, "PBEsol": -0.084, "RPBE": -0.077}, "r2SCAN": {"without_the_guest": {"stacking": "cubic", "neighbours_ang": "3 Ru at 2.661, 6 Ru at 2.677, 3 Ru at 2.709", "bader_charge_e": -0.01}, "neighbours_ang": "9 Ru at 2.697, 3 Ru at 2.710", "move_off_the_site_ang": 0.02, "bader_charge_e": 0.06, "segregation_on_the_coarser_mesh_eV": -0.068}}, {"height_ang": -6.53, "segregation_energy_eV": {"r2SCAN": 0.059}, "r2SCAN": {"without_the_guest": {"stacking": "cubic", "neighbours_ang": "3 Ru at 2.661, 6 Ru at 2.677, 3 Ru at 2.682", "bader_charge_e": 0.01}, "neighbours_ang": "3 Ru at 2.681, 3 Ru at 2.688, 6 Ru at 2.697", "move_off_the_site_ang": 0.01, "bader_charge_e": 0.07, "segregation_on_the_coarser_mesh_eV": 0.051}}, {"height_ang": -8.72, "role": "the reference", "stands_at_eV": 0.0, "r2SCAN": {"without_the_guest": {"stacking": "cubic", "neighbours_ang": "6 Ru at 2.677, 6 Ru at 2.682", "bader_charge_e": 0.0}, "neighbours_ang": "12 Ru at 2.697", "move_off_the_site_ang": 0.0, "bader_charge_e": 0.06}}], "change_in_the_fault's_energy_for_each_percent_of_those_sites_mJ_per_m2": {"about": "It's an estimate for dilute guests spread at random, with no segregation. One part sums the energies on the 5 atomic planes of Ru nearest the fault, and is uncertain by about 7.6, from the reference alone. The other is from the fault's own stress, as each per cent changes the lattice by −0.027%, taken as alike along all axes.", "r2SCAN": 5.1, "its_parts": {"from_the_sites": 4.0, "from_the_lattice": 1.0}}, "relaxation_volume_at_the_reference_from_the_cell's_pressure_r2SCAN_ang3": -1.1, "clean_fault_r2SCAN": {"energy_mJ_per_m2": -252, "expansion_along_the_normal_ang": -0.04, "volume_for_each_site_ang3": 13.53}, "perfect_crystal_r2SCAN": {"space_group": "Fm-3m (225)", "unstrained_cell_to_which_the_indices_refer": {"a_ang": 3.786, "b_ang": 3.786, "c_ang": 3.786, "alpha": 90.0, "beta": 90.0, "gamma": 90.0}, "bulk_modulus_at_fixed_shape_and_sites_GPa": 332}, "structures_r2SCAN": {"about": "The atoms are those nearest the guest, in Å from it, with z along the fault's normal.", "cell_ang": [[8.031, -4.636, 0.0], [0.0, 9.273, 0.0], [0.0, 0.0, 34.883]], "at_a_height_of_0.0_ang": ["Cu 0.000 0.000 0.000", "Ru 1.330 2.309 0.000", "Ru 2.665 -0.002 0.000", "Ru -1.334 -2.307 0.000", "Ru 1.334 -2.307 0.000", "Ru -2.665 -0.002 0.000", "Ru -1.330 2.309 0.000", "Ru -1.359 0.784 -2.183", "Ru -1.359 0.784 2.183", "Ru 0.000 -1.569 -2.183", "Ru 0.000 -1.569 2.183", "Ru 1.359 0.784 -2.183", "Ru 1.359 0.784 2.183", "Ru -2.673 -1.543 -2.130", "Ru -2.673 -1.543 2.130", "Ru 2.673 -1.543 -2.130", "Ru 2.673 -1.543 2.130", "Ru 0.000 3.087 -2.130", "Ru 0.000 3.087 2.130", "Ru 4.010 0.774 -2.133", "Ru 4.010 0.774 2.133", "Ru -2.676 3.086 -2.133", "Ru -2.676 3.086 2.133", "Ru -1.335 -3.860 -2.133", "Ru -1.335 -3.860 2.133", "Ru 1.335 -3.860 -2.133", "Ru 1.335 -3.860 2.133", "Ru 2.676 3.086 -2.133", "Ru 2.676 3.086 2.133", "Ru -4.010 0.774 -2.133"], "at_the_reference": ["Cu 0.000 0.000 0.000", "Ru 1.348 0.778 -2.202", "Ru 1.349 2.336 0.000", "Ru 2.697 0.000 0.000", "Ru -1.348 -0.778 2.202", "Ru -1.349 -2.336 0.000", "Ru 1.348 -0.778 2.202", "Ru 0.000 -1.557 -2.202", "Ru 1.349 -2.336 0.000", "Ru -2.697 0.000 0.000", "Ru 0.000 1.557 2.202", "Ru -1.348 0.778 -2.202", "Ru -1.349 2.336 0.000", "Ru 2.668 1.540 2.181", "Ru -2.668 -1.540 -2.181", "Ru 0.000 -3.080 2.181", "Ru 2.668 -1.540 -2.181", "Ru -2.668 1.540 2.181", "Ru 0.000 3.080 -2.181", "Ru 1.335 0.771 4.356", "Ru -1.335 -0.771 -4.356", "Ru 0.000 -1.542 4.356", "Ru 1.335 -0.771 -4.356", "Ru -1.335 0.771 4.356", "Ru 0.000 1.542 -4.356", "Ru 4.015 2.318 0.000", "Ru 0.000 4.636 0.000", "Ru 4.015 -2.318 0.000", "Ru -4.012 -0.772 2.194", "Ru 2.675 3.089 -2.194"]}, "notes_on_the_results": {"doubts": ["The two farthest sites differ by 0.059 eV, or 55% of the largest energy near the fault, so the reference is that uncertain."]}, "run_times": ["r²SCAN relaxation of the perfect crystal, in the DFT code (1 atoms): 14 s on 8 vCPUs (AMD EPYC).", "r²SCAN relaxation of a fault, with single points of it and of the perfect crystal, in the DFT code (16 atoms): 452 s on 16 vCPUs (AMD EPYC).", "a search of a guest's sites and forms on the learned potential PET-MAD (192 atoms): 88 s on 16 vCPUs (AMD EPYC).", "r²SCAN runs of the wide cell without a guest, in the DFT code, 2 runs (192 atoms): 212 to 582 s each on 16 vCPUs (AMD EPYC, Intel Xeon).", "r²SCAN relaxation and single point of a guest at one site, in the DFT code, 5 runs (192 atoms): 1,666 to 2,138 s each on 32 vCPUs (AMD EPYC, AMD EPYC 9755, Intel Xeon).", "PBEsol search for the perfect crystal's volume, in the DFT code (1 atoms): 8 s on 8 vCPUs (AMD EPYC).", "PBEsol single points on r²SCAN's structures, in the DFT code, 4 runs (192 atoms): 1,171 to 4,365 s each on 16 vCPUs (AMD EPYC 9755, Intel Xeon 6975P-C, Intel Xeon Platinum 8488C).", "RPBE search for the perfect crystal's volume, in the DFT code (1 atoms): 7 s on 8 vCPUs (AMD EPYC).", "RPBE single points on r²SCAN's structures, in the DFT code, 4 runs (192 atoms): 954 to 4,267 s each on 16 vCPUs (AMD EPYC 9755, Intel Xeon 6975P-C)."]}